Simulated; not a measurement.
{"formula": "USCl3", "space_group": "Imma", "property": "orbital make-up of the electronic states", "method": {"name": "r²SCAN+rVV10, with Löwdin's projections of the states", "program": "our DFT code", "known_error": "In our tests on 61 crystals, our DFT code and VASP agreed within 0.05 eV on a centre and 1 point on a share nine times in ten, but another choice of orbitals often changes a share by 10 to 60% of itself, and typically moves a centre by 0.1 eV, or by 0.3 for an early metal's d and 0.7 for a metal's p."}, "notes": ["Our DFT code projects the states on free atoms' orbitals, made orthogonal by Löwdin's method, and our own script averages over energy, so counts and shares are approximate.", "A shell's centre is the mean energy of the middle 80% of its filled states, over all its element's atoms, and its marks are the means around their 10% and 90% points. Its count includes its share of the bonds, so a formally empty shell has one too.", "Energies are from the valence-band top, and states are counted down to −12 eV, or −17 for U 6d, S 3p and Cl 3p. A shell may have gaps between its marks, so its centre is a mean and needn't be a level. Weight in a distant band can pull a mark far out, and the centre too.", "In reality the 5f states of U are much changed by spin–orbit coupling and by correlation, which are left out, so their figures are only a rough guide.", "The shares of the highest filled and the lowest empty state are means over any states that are degenerate with them. Those within 0.3 eV can differ, since a flatter band nearby can outweigh that state.", "The rest of the states lies in shells that aren't named, such as most elements' outer s, or in no orbital, as between the atoms. Most metals' empty p shells aren't projected on, so their neighbours' counts and shares take in part of that weight.", "The d shell of U is wide enough to take in part of the neighbours' states, so its weight in the filled states can be too high.", "The remaining notes are on the crystal's structure and ground state.", "A partly filled 5f shell has several states in r²SCAN, and a calculation can end in one that is up to 0.1 eV per atom above the lowest, with another gap and another ranking of the magnetic orders. In our tests against measurement, r²SCAN bound uranium's fluorides and chlorides too strongly, by 0.06 to 0.24 eV per atom, and most at its highest valences.", "The ground state's moments on uranium are the spins alone, without the orbital moments that spin–orbit coupling brings. The real moments on uranium, and their order, may be quite different, or they may vanish.", "r²SCAN puts the filled 5f levels of uranium too high and the empty ones too low, so the real gap may be much wider than r²SCAN's, as it was by 1.5 to 2 eV in our tests of three dioxides.", "With spin–orbit coupling a gap in r²SCAN+rVV10 is usually too narrow, so it needn't be nearer the real one than the gap without.", "r²SCAN+rVV10 can choose the wrong magnetic order, or give one to a crystal that really has none."], "structure": {"cell": {"a": 8.015, "b": 8.616, "c": 8.245}, "sites": [["U", "4c", 0.25, 0.25, 0.25], ["S", "4e", 0, 0.25, 0.0582], ["Cl", "4e", 0, 0.25, 0.4665], ["Cl", "8g", 0.25, 0.5389, 0.25]], "relaxed_in": "r²SCAN+rVV10", "starting_structure": "a calculated one from the Alexandria database"}, "values": {"filled_shells": {"U 6d": {"electrons_per_atom": 2.5, "centre_eV": null, "lower_mark_eV": null, "upper_mark_eV": -1.6}, "U 5f": {"electrons_per_atom": 2.8, "centre_eV": -0.97, "lower_mark_eV": -2.6, "upper_mark_eV": 0.0}, "S 3p": {"electrons_per_atom": 4.2, "centre_eV": -1.41, "lower_mark_eV": -2.9, "upper_mark_eV": -0.4}, "Cl 3p": {"electrons_per_atom": 5.2, "centre_eV": -2.58, "lower_mark_eV": -3.9, "upper_mark_eV": -1.5}}, "shares_within_0.3_eV_of_the_valence_band_top_percent": {"U 5f": 71, "S 3p": 16, "Cl 3p": 11, "U 6d": 1, "the rest": 1}, "shares_within_0.3_eV_of_the_conduction_band_bottom_percent": {"U 5f": 87, "Cl 3p": 5, "S 3p": 4, "U 6d": 2, "the rest": 2}, "shares_of_the_highest_filled_state_percent": {"S 3p": 53, "Cl 3p": 42, "U 6d": 4, "the rest": 1}, "shares_of_the_lowest_empty_state_percent": {"U 5f": 91, "Cl 3p": 4, "S 3p": 3, "the rest": 2}}, "ground_state": {"method": "r²SCAN+rVV10", "program": "our DFT code", "energy_above_hull_meV_per_atom": 143, "magnetic_order": "antiferromagnetic"}, "notes_on_the_results": {"notes": ["Part of U 6d lies far down, among the s bands, which pull its lower mark down to −14.2 eV, and can pull its centre too, which comes out at −4.82 eV, so neither is given as a value."]}, "run_times": {"this_property": ["Our DFT code, r²SCAN+rVV10 single point with density of states (20 atoms, 3×3×3 k-mesh, 7×7×7 k-mesh for the density of states, spin-polarised): 42 s on 16 vCPUs (AMD EPYC)."]}}